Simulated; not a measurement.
{"formula": "RbB3O5", "space_group": "P2_12_12_1", "property": "orbital make-up of the electronic states", "method": {"name": "r²SCAN, with Löwdin's projections of the states", "program": "our DFT code", "known_error": "In our tests on 61 crystals, our DFT code and VASP agreed within 0.05 eV on a centre and 1 point on a share nine times in ten, but another choice of orbitals often changes a share by 10 to 60% of itself, and typically moves a centre by 0.1 eV, or by 0.3 for an early metal's d and 0.7 for a metal's p."}, "notes": ["Our DFT code projects the states on free atoms' orbitals, made orthogonal by Löwdin's method, and our own script averages over energy, so counts and shares are approximate.", "A shell's centre is the mean energy of the middle 80% of its filled states, over all its element's atoms, and its marks are the means around their 10% and 90% points. Its count includes its share of the bonds, so a formally empty shell has one too.", "What a shell has below the lowest energy that is counted, as in the 2s bands of N, O and F, is left out, so its count can be short.", "Energies are from the valence-band top, and states are counted down to −12 eV, or −17 for Rb 4p. A shell may have gaps between its marks, so its centre is a mean and needn't be a level. Weight in a distant band can pull a mark far out, and the centre too.", "The shares of the highest filled and the lowest empty state are means over any states that are degenerate with them. Those within 0.3 eV can differ, since a flatter band nearby can outweigh that state.", "These states are calculated without spin–orbit coupling, which would split Rb 4p.", "The remaining notes are on the crystal's structure and ground state.", "The gap in r²SCAN is typically 20 to 30% too narrow, by our tests."], "caution": "Some of these results are doubtful; see the notes after them.", "structure": {"cell": {"a": 6.226, "b": 8.461, "c": 8.735}, "sites": [["Rb", "4a", 0.134, 0.1566, 0.3964], ["B", "4a", 0.128, 0.21, 0.7974], ["B", "4a", 0.1315, 0.4996, 0.7563], ["B", "4a", 0.2149, 0.3805, 0.0087], ["O", "4a", 0.0909, 0.061, 0.7435], ["O", "4a", 0.1292, 0.3357, 0.6997], ["O", "4a", 0.1736, 0.2298, 0.9515], ["O", "4a", 0.2175, 0.5072, 0.9131], ["O", "4a", 0.2359, 0.3946, 0.1628]], "relaxed_in": "r²SCAN", "starting_structure": "a measured one from the Crystallography Open Database"}, "values": {"filled_shells": {"Rb 4p": {"electrons_per_atom": 6.0, "centre_eV": -8.31, "lower_mark_eV": -8.5, "upper_mark_eV": -8.0}, "B 2p": {"electrons_per_atom": 1.1, "centre_eV": -4.91, "lower_mark_eV": -7.4, "upper_mark_eV": -2.1}, "O 2p": {"electrons_per_atom": 4.9, "centre_eV": -2.83, "lower_mark_eV": -7.2, "upper_mark_eV": -0.4}}, "shares_within_0.3_eV_of_the_valence_band_top_percent": {"O 2p": 96, "B 2p": 2, "the rest": 3}, "shares_within_0.3_eV_of_the_conduction_band_bottom_percent": {"B 2p": 3, "O 2p": 2, "the rest": 95}, "shares_of_the_highest_filled_state_percent": {"O 2p": 96, "B 2p": 1, "the rest": 2}, "shares_of_the_lowest_empty_state_percent": {"B 2p": 2, "O 2p": 1, "the rest": 97}}, "ground_state": {"method": "r²SCAN", "program": "our DFT code", "energy_above_hull_meV_per_atom": 1, "magnetic_order": "none"}, "notes_on_the_results": {"notes": ["The highest energy at which Rb 4p holds most of the states is −8.08 eV, with no empty range between that and the next filled states.", "The rest of the states lies in shells that aren't named, such as most elements' outer s, or in no orbital, as between the atoms. At the conduction-band bottom it is so large that the named shells are a poor description. Most metals' empty p shells aren't projected on, so their neighbours' counts and shares take in part of that weight."]}, "run_times": {"this_property": ["Our DFT code, r²SCAN single point with density of states (36 atoms, 36 k-points, 441-point k-mesh for the density of states): 78 s on 16 vCPUs (AMD EPYC)."]}}